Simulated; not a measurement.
{"formula": "Au2HfTe3", "space_group": "C2/m", "property": "band gap under pressure", "method": {"name": "r²SCAN+rVV10, from cells of slightly less and more volume with the shape and atoms relaxed, at 0 K", "program": "dft", "known_error": "In our tests of r²SCAN on nine mostly stiff crystals without moments, the gap's dE/d ln V was on average 1.0 eV from the measured one and its dE/dP 7 meV per GPa, though a soft crystal's error per GPa can be many times that."}, "notes": ["The slopes leave out spin–orbit coupling, which can change them.", "The remaining notes are on the crystal's structure and ground state.", "Without spin–orbit coupling, a narrow gap in r²SCAN+rVV10 of a compound of Sb, Te, Hg or Tl can be too wide as well as too narrow."], "values": {"gap_slope_with_pressure_meV_per_GPa": -35.6, "gap_slope_with_log_volume_eV": 1.69, "least_direct_gap_slope_with_log_volume_eV": 1.59, "hydrostatic_bulk_modulus_GPa": 47.3}, "structure": {"cell": {"a": 20.597, "b": 4.187, "c": 7.5, "beta": 96.11}, "sites": [["Au", "4i", 0.0498, 0, 0.1507], ["Au", "4i", 0.2962, 0, 0.5438], ["Hf", "4i", 0.3537, 0, 0.9352], ["Te", "4i", 0.0938, 0, 0.8218], ["Te", "4i", 0.2457, 0, 0.1924], ["Te", "4i", 0.4248, 0, 0.6236]], "relaxed_in": "r²SCAN+rVV10", "starting_structure": "a guess, made by putting other elements into another crystal's structure, and relaxing or resizing it with learned potentials"}, "ground_state": {"method": "r²SCAN+rVV10", "program": "dft", "energy_above_hull_meV_per_atom": 45, "band_gap_eV": 0.42, "band_gap_with_spin_orbit_eV": 0.41, "magnetic_order": "none"}, "notes_on_the_results": {"notes": ["With 2% less and more volume (steps of 0.02 in ln V), and the shape and atoms relaxed, the pressure changes by +1.01 and −0.88 GPa, which is a bulk modulus of 47.3 GPa. Each 1% of volume changes a by 0.29%, b by 0.28% and c by 0.47%, and the angles too.", "The r²SCAN+rVV10 gap changes by −34 meV when squeezed and by +33 meV when stretched, so dE/d ln V is 1.69 eV and dE/dP is −35.6 meV per GPa.", "The least direct gap changes by −30 meV when squeezed and by +34 meV when stretched, so its dE/d ln V is 1.59 eV and its dE/dP is −33.5 meV per GPa."]}, "run_times": {"this_property": ["r²SCAN+rVV10 relaxation in a fixed cell, 7 runs (12 atoms, 135 k-points): from 21 s (3 steps) to 49 s (6 steps) on 16 vCPUs (Intel Xeon), summing to 3.9 min.", "r²SCAN+rVV10 single point with band energies, 3 runs (12 atoms): from 11 s (80 k-points, bands at 35 k-points) to 19 s (80 k-points, bands at 36 k-points) on 16 vCPUs (Intel Xeon), summing to 43 s.", "Together these used 74 vCPU-minutes."]}}